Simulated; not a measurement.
{"series": "One layer on GaSe-type GaInTe₂ (Te–Ga–In–Te from the bottom), antiparallel, on a common lattice", "what_changes": "the upper layer", "about": "These values are gathered from the members' own records, and the series may have further members that aren't given here. A pair of members is compared in the methods that have both. The methods disagree on it if two put it in opposite orders, each by more than any stated margin, and it's otherwise too close to tell if one is within that margin. Signs are counted likewise. A percentage is null where the mean size is within the margin. Agreement between methods doesn't show that they're right.", "quantities": [{"quantity": "the barrier to sliding out of the lower hollow, in meV per cell"}, {"quantity": "the binding energy, in meV/Å²"}, {"quantity": "the spacing in the lower hollow, in Å", "methods_and_checks": ["Plane-wave PAW DFT in VASP, for free-standing layers with static nuclei, each in its method's own structure. Any values in HSE06 or the RPA are instead single points on the r²SCAN+rVV10 structures. Each layer's type of structure is assumed, and it may never have been made in that form. r²SCAN+rVV10's steps are 10% off measured ones in bilayers and 20% in thicker stacks, for BN and dichalcogenides. It puts MoS₂'s above those of WS₂, MoSe₂ and WSe₂, where the one study of all four puts it lowest. Barriers, binding energies and gaps weren't checked against measurements, and the one wall's width that was is 51% too large. "], "members": [{"member": "GaSe-type GaInTe₂ (Te–Ga–In–Te from the bottom)", "note": "Its HSE06 values are at 480 eV and 9×9 k-points, which is finer than in most cases.", "r²SCAN+rVV10": 3.495, "LDA": 3.087}, {"member": "GaSe-type GaInTe₂ (Te–In–Ga–Te from the bottom)", "r²SCAN+rVV10": 3.463, "LDA": 3.197}], "agreement": {"margin": 0.005, "all methods": {"on_each_member's_sign": {"agree": 2, "disagree": 0}, "on_each_pair's_order": {"agree": 0, "disagree": 1}}, "LDA against r²SCAN+rVV10": {"on_each_member's_sign": {"agree": 2, "disagree": 0}, "on_each_pair's_order": {"agree": 0, "disagree": 1}, "mean_difference": -0.337, "mean_absolute_difference_as_percent_of_the_mean_size": 9.7, "mean_absolute_difference_in_changes_between_members_as_percent_of_their_mean_size": 443.7}}}, {"quantity": "the gap in the hollow that is lower in r²SCAN+rVV10, in eV", "methods_and_checks": ["Plane-wave PAW DFT in VASP, for free-standing layers with static nuclei, each in its method's own structure. Any values in HSE06 or the RPA are instead single points on the r²SCAN+rVV10 structures. Each layer's type of structure is assumed, and it may never have been made in that form. r²SCAN+rVV10's steps are 10% off measured ones in bilayers and 20% in thicker stacks, for BN and dichalcogenides. It puts MoS₂'s above those of WS₂, MoSe₂ and WSe₂, where the one study of all four puts it lowest. Barriers, binding energies and gaps weren't checked against measurements, and the one wall's width that was is 51% too large. "], "members": [{"member": "GaSe-type GaInTe₂ (Te–Ga–In–Te from the bottom)", "note": "Its HSE06 values are at 480 eV and 9×9 k-points, which is finer than in most cases.", "r²SCAN+rVV10": 1.147, "LDA": 0.733, "HSE06": 1.518}, {"member": "GaSe-type GaInTe₂ (Te–In–Ga–Te from the bottom)", "r²SCAN+rVV10": 1.226, "LDA": 0.799, "HSE06": 1.595}], "agreement": {"margin": 0.02, "all methods": {"on_each_member's_sign": {"agree": 2, "disagree": 0}, "on_each_pair's_order": {"agree": 1, "disagree": 0}}, "LDA against r²SCAN+rVV10": {"on_each_member's_sign": {"agree": 2, "disagree": 0}, "on_each_pair's_order": {"agree": 1, "disagree": 0}, "mean_difference": -0.42, "mean_absolute_difference_as_percent_of_the_mean_size": 35.4, "mean_absolute_difference_in_changes_between_members_as_percent_of_their_mean_size": 16.5}, "HSE06 against r²SCAN+rVV10": {"on_each_member's_sign": {"agree": 2, "disagree": 0}, "on_each_pair's_order": {"agree": 1, "disagree": 0}, "mean_difference": 0.37, "mean_absolute_difference_as_percent_of_the_mean_size": 31.2, "mean_absolute_difference_in_changes_between_members_as_percent_of_their_mean_size": 2.5}}}]}